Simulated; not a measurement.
{"formula": "Ti5Sb3", "space_group": "Pnma", "property": "magnetic ground state among collinear orders", "method": {"name": "r²SCAN", "program": "dft", "known_error": "On metals with no moment on V to Ni or in an f shell in our tests, it told rightly whether a magnet has a net moment or is an antiferromagnet in 4 of 7, gave moments to 7 of 18 that have no magnetic order, and made weak magnets' moments several times too large. Its competing phases and elements may have used one too. Put on one zero, their energies agreed within 0.13 meV per atom in nine of ten, but about one magnetic run in fifty ended in another state."}, "notes": ["The moments are spins alone, and a site's is that within a sphere whose radius is about 0.4 of its atom's shortest bond.", "A label such as Ti1 counts that element's sites, in the structure's order.", "The values with spin–orbit coupling rest on a further run, with no atom moved and the spins started along c. All the others leave it out."], "caution": "Some of these results are doubtful; see the notes after them.", "structure": {"cell": {"a": 10.233, "b": 8.322, "c": 7.193}, "sites": [["Ti", "4c", 0.0046, 0.25, 0.0224], ["Ti", "4c", 0.2368, 0.25, 0.32], ["Ti", "4c", 0.2801, 0.25, 0.8291], ["Ti", "8d", 0.0589, 0.0632, 0.7059], ["Sb", "4c", 0.4748, 0.25, 0.0893], ["Sb", "8d", 0.177, 0.5089, 0.0671]], "relaxed_in": "r²SCAN", "starting_structure": "a measured one from the Crystallography Open Database"}, "values": {"magnetic_order": "antiferromagnetic", "kind_of_order_is_decided_in_this_method": false, "net_moment_μB_per_formula_unit": 0.0, "site_moments_μB": {"Ti1": [0.37, -0.37], "Ti2": [0.23, -0.23], "Ti3": [0.48, -0.48], "Ti4": [0.37, -0.37]}, "with_spin_orbit": {"sizes_of_spin_moments_μB": {"Ti": {"from": 0.23, "to": 0.48}}}, "without_it_on_the_same_k_points": {"sizes_of_spin_moments_μB": {"Ti": {"from": 0.23, "to": 0.48}}}, "list_of_orders": [{"order": "the ground state's order (spins opposed in all of the Ti1–Ti2 pairs at 2.98 Å, none of the Ti1–Ti3 pairs at 3.16 Å, all of the Ti1–Ti2 pairs at 3.18 Å and all of the Ti3–Ti4 pairs at 3.21 Å)", "energy_meV_per_magnetic_atom": -0.9}, {"order": "spins opposed in all of the Ti1–Ti2 pairs at 2.98 Å, none of the Ti1–Ti3 pairs at 3.16 Å, none of the Ti1–Ti2 pairs at 3.18 Å and all of the Ti3–Ti4 pairs at 3.21 Å", "energy_meV_per_magnetic_atom": -0.4}, {"order": "spins opposed in all of the Ti1–Ti2 pairs at 2.98 Å, none of the Ti1–Ti3 pairs at 3.16 Å, all of the Ti1–Ti2 pairs at 3.18 Å and none of the Ti3–Ti4 pairs at 3.21 Å", "energy_meV_per_magnetic_atom": 0}]}, "ground_state": {"method": "r²SCAN", "program": "dft", "energy_above_hull_meV_per_atom": 0}, "notes_on_the_results": {"notes": ["By their coarse meshes of k-points, the list's energies can be several meV off.", "Learned potentials relaxed some other structures of this formula and put them higher, and DFT didn't calculate them, so one may still be lower.", "The magnetic order is undecided, since the lowest states are too close to rank with confidence. One of them has a net moment of 1.0 μB per formula unit, and the values are for another. Spins are parallel out to 3.14 Å, and opposed in all of the Ti3–Ti4 pairs at 3.26 Å and in half of the Ti1–Ti4 pairs at 3.32 Å. That leaves out the Ti atoms with smaller moments. DFT often gives a metal weak moments that the real one lacks, so this one's may not be real.", "This is the lowest state found from 88 collinear starts. The list's distances and energies, per magnetic atom, are from rougher runs with fewer k-points, on the structure relaxed from parallel spins. With the two compared states relaxed and with the full k-points, this state lies 1.4 meV per magnetic atom below the state that parallel spins led to. Some spins of a parallel start turned over by themselves, so there is no relaxed parallel state to compare with. One of the rougher runs did end with its spins parallel (0.3 μB on only 1/5 of the Ti), at +4.0 on the list's scale. The list leaves out further states, from +1.1 up. The atoms that count as magnetic here are 4/5 of the Ti.", "In its magnetic order, a distortion strains the crystal by up to 0.3% and shifts atoms by up to 0.04 Å, which is averaged out in the structure that is given."]}}